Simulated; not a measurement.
{"formula": "TiCuGaAl", "space_group": "Pmmm", "property": "orbital make-up of the electronic states", "method": {"name": "r²SCAN, with Löwdin's projections of the states", "program": "our DFT code", "known_error": "In our tests on 61 crystals, our DFT code and VASP agreed within 0.05 eV on a centre and 1 point on a share nine times in ten, but another choice of orbitals often changes a share by 10 to 60% of itself, and typically moves a centre by 0.1 eV, or by 0.3 for an early metal's d and 0.7 for a metal's p."}, "notes": ["Our DFT code projects the states on free atoms' orbitals, made orthogonal by Löwdin's method, and our own script averages over energy, so counts and shares are approximate.", "A shell's centre is the mean energy of the middle 80% of its filled states, over all its element's atoms, and its marks are the means around their 10% and 90% points. Its count includes its share of the bonds, so a formally empty shell has one too.", "Energies are from the Fermi level, and states are counted down to −12 eV, or −17 for Ti 3d, Ga 4s, Ga 4p and Al 3p. A shell may have gaps between its marks, so its centre is a mean and needn't be a level. Weight in a distant band can pull a mark far out, and the centre too.", "Densities of states are of both spins, and are converged to about 5%, except beside narrow peaks and in dips. Those at the Fermi level are averaged over about 0.1 eV, so beside a steep edge they take in its tail.", "The rest of the states lies in shells that aren't named, such as most elements' outer s, or in no orbital, as between the atoms. Most metals' empty p shells aren't projected on, so their neighbours' counts and shares take in part of that weight."], "structure": {"cell": {"a": 3.766, "b": 3.849, "c": 3.948}, "sites": [["Ti", "1a", 0, 0, 0], ["Cu", "1g", 0, 0.5, 0.5], ["Ga", "1f", 0.5, 0.5, 0], ["Al", "1d", 0.5, 0, 0.5]], "relaxed_in": "r²SCAN", "starting_structure": "a calculated one from the Alexandria database"}, "values": {"filled_shells": {"Ti 3d": {"electrons_per_atom": 3.1, "centre_eV": -1.7, "lower_mark_eV": -4.9, "upper_mark_eV": -0.3}, "Cu 3d": {"electrons_per_atom": 9.7, "centre_eV": -3.33, "lower_mark_eV": -4.2, "upper_mark_eV": -2.1}, "Ga 4s": {"electrons_per_atom": 1.1, "centre_eV": -6.97, "lower_mark_eV": -9.6, "upper_mark_eV": -2.5}, "Ga 4p": {"electrons_per_atom": 2.5, "centre_eV": -3.5, "lower_mark_eV": -7.3, "upper_mark_eV": -0.9}, "Al 3p": {"electrons_per_atom": 2.3, "centre_eV": -3.73, "lower_mark_eV": -8.3, "upper_mark_eV": -0.8}}, "states_at_the_fermi_level_per_eV_per_atom": 0.4, "mean_states_per_eV_per_atom_in_ranges_from_the_fermi_level": {"−1.5 to 0 eV": 0.59, "−0.3 to 0 eV": 0.46, "0 to 0.3 eV": 0.39, "0 to 1.5 eV": 0.39}, "shares_at_the_fermi_level_percent": {"Ti 3d": 66, "Al 3p": 9, "Ga 4p": 9, "Cu 3d": 8, "Ga 4s": 1, "the rest": 7}, "states_at_the_fermi_level_per_eV_per_atom_of_its_element": {"Ti 3d": 1.06, "Cu 3d": 0.12, "Ga 4s": 0.01, "Ga 4p": 0.14, "Al 3p": 0.15}}, "ground_state": {"method": "r²SCAN", "program": "our DFT code", "energy_above_hull_meV_per_atom": 0, "magnetic_order": "none"}, "notes_on_the_results": {"notes": ["Within 1.5 eV of the Fermi level the density of states, per eV and atom and averaged over about 0.1 eV, is highest (0.78) at the upper end of that range. Within 1.5 eV of the Fermi level it is lowest (0.24) at +0.85 eV."]}, "run_times": {"this_property": ["Our DFT code, r²SCAN single point with density of states (4 atoms, 810 k-points, 17×17×17 k-mesh for the density of states): 31 s on 4 vCPUs (AMD EPYC)."]}}